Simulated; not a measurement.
{"formula": "VFe6Rh", "space_group": "P4/mmm", "property": "magnetocrystalline anisotropy and orbital moments", "method": {"name": "r²SCAN with spin–orbit coupling, in the projected form, by second variation, summed by tetrahedra, without the spins' canting", "program": "dft", "known_error": "On 20 ferromagnetic metals in our tests, given their measured structures and orders, it had the measured easy direction for 16 and the anisotropy constant within a factor of two for 10, but another order can reverse its sign. r²SCAN has no unique form for spins that can tilt. On 60 random magnets with small cells, in the DFT code but with smearing, older PAW data and coarser k-meshes, the spin–orbit part in its multicollinear form, which we trust less, differed from the projected form's by a median of 21%, and had the other sign for 6."}, "notes": ["The anisotropy field is 2K/M, the magnetic hardness is √(K/μ₀M²), and the bound on the energy product is for a coercivity as large as that field.", "The anisotropy is for 0 K, and includes the dipolar energy. We haven't tested the orbital moments against measurements.", "The remaining notes are on the crystal's structure and ground state.", "r²SCAN puts the magnetic metals Cr, Fe and Co too low in energy beside many of their compounds, so one that has been made can seem unstable, most of all where that element is among its competing phases.", "r²SCAN can give a metal moments that are too large, or that the real one lacks, and can choose the wrong order."], "caution": "The crystal's structure or ground state is in some doubt; see the notes after the results.", "values": {"anisotropy_constant_MJ_per_m3": 0.088, "anisotropy_energy_meV_per_magnetic_atom": 0.0077, "easy_axis": "c", "direction_is_clear_of_the_k_point_error": true, "anisotropy_field_T": 0.13, "magnetic_hardness_parameter": 0.19, "bound_on_the_energy_product_kJ_per_m3": 163, "spin_magnetisation_T": 1.75, "orbital_moments_μB": {"spins along c": {"V": -0.03, "Fe1": 0.057, "Fe2": 0.051, "Fe3": 0.056, "Rh": 0.06}, "spins along a": {"V": -0.031, "Fe1": 0.056, "Fe2": 0.052, "Fe3": 0.055, "Rh": 0.06}}}, "structure": {"cell": {"a": 4.102, "c": 5.877}, "sites": [["V", "1a", 0, 0, 0], ["Fe", "1b", 0, 0, 0.5], ["Fe", "1c", 0.5, 0.5, 0], ["Fe", "4i", 0, 0.5, 0.2473], ["Rh", "1d", 0.5, 0.5, 0.5]], "relaxed_in": "r²SCAN", "starting_structure": "a calculated one from the Open Quantum Materials Database"}, "ground_state": {"method": "r²SCAN", "program": "dft", "energy_above_hull_meV_per_atom": 23, "magnetic_order": "ferrimagnetic"}, "notes_on_the_results": {"notes": ["In the calculated order, spins are opposed in all of the Fe3–V pairs at 2.51 Å and in none of the Fe1–Fe3 pairs at 2.53 Å. An element's sites are numbered as they come in the structure. The real crystal's pattern can be another.", "Spin–orbit coupling is added to the collinear state by second variation. In r²SCAN the spin moments within atomic spheres are V −1.81, Fe1 2.85, Fe2 2.59, Fe3 2.87, Rh 0.96 μB. The magnetic atoms are taken to be those of V, Fe1, Fe2 and Fe3.", "The easy axis is c. Spins at right angles to it, along a, cost 0.0077 meV per magnetic atom more, so K = 0.088 MJ/m³, to within about 0.013 from the k-points and how they are summed.", "In meV per magnetic atom, the energy along a less that along c is made of +0.0115 from spin–orbit coupling in second variation with smearing, −0.0013 from removing the smearing and −0.0024 from the dipolar fields between the atoms (without a sample's shape). Half the change in each element's spin–orbit energy is V −0.0051, Fe +0.0258, Rh −0.0097. That splits what two elements cause together equally between them, and would add up to the first part if second order were exact.", "Orbital moments are means over a site's atoms, projected on orthogonalised (Löwdin) atomic orbitals, in second variation, and positive where parallel to the atom's spin.", "The dipolar part is summed over the spin density of the run without spin–orbit coupling. It leaves out each atom's field on itself, taking an atom to be all the points that lie nearest to it. With touching spheres as the atoms, it would be −0.0021 meV per magnetic atom, in place of −0.0024.", "In its projected form, r²SCAN sees the spin density only along the direction that is being tested, so a tilt of the spins away from that direction has no exchange field. Symmetry lets the spins cant when they lie along some of these directions. The projected form leaves out the energy of that canting, which can exceed the whole anisotropy, and reverse its sign.", "The finest k-mesh has 4,536 points. The directions' energies are summed on it by tetrahedra, which have no smearing but converge more slowly with the k-mesh. The density, the spin and orbital moments and the elements' shares have a Gaussian smearing of 0.1 eV. The PAW data and the cutoff, of 561 eV, are the defaults of the DFT code.", "The remaining notes are on the crystal's structure and ground state.", "The ground state leaves out spin–orbit coupling, which is strong on Rh, and can change or remove the moments, and with them the order and any gap."]}, "run_times": {"this_property": ["r²SCAN single point (8 atoms, 567 k-points, spin-polarised): 14 s on 4 vCPUs (Intel Xeon).", "NumPy and SciPy, dipolar sum over the spin density: 2 s on 4 vCPUs (Intel Xeon).", "r²SCAN single point with force-theorem magnetic anisotropy, continued from the converged state (8 atoms, 567 k-points, 4,536-point k-mesh for the non-self-consistent bands, spin-polarised): 2.9 min on 4 vCPUs (Intel Xeon).", "Together these used 13 vCPU-minutes."]}}